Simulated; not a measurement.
{"material": "monolayer h-BN on CoSi₂(111)", "family": "monolayer boron nitride on conductors", "design": {"channel": "h-BN", "contact": "CoSi2", "face": null}, "system": "monolayer h-BN on CoSi₂(111)", "channel": "h-BN", "contact": "CoSi₂", "contact_structure": "fluorite", "contact_face": "(111)", "method": "One unstrained sheet on a slab of the contact, relaxed in r²SCAN+rVV10 by our DFT code, with 0.1 eV of Gaussian smearing, from a structure that the learned potential PET-MAD had chosen and relaxed. The free sheet's HSE06 band edges, with spin–orbit shifts from r²SCAN in VASP, are placed by the electrostatic potential at the sheet's innermost atoms. The values are the cells' weighted mean.", "check_against_measurements": {"summary": "Against published spectra on nine clean conductors (graphite, and faces of Cu, Ni, Pt, Ir, Rh and Ru, such as those of Fernandez et al.), the hole barriers were all too low, by 0.49 eV on average. The change from one contact to another was 0.40 eV off (root mean square), against 0.93 for predicting no change, or 0.39 against 0.52 without Ni. Rh counts at the upper of its two bands, and Ru at an upper band that was read by eye from a figure of Brugger et al. (2008). With the value that they state, the change is 1.14 eV off, against 1.44. A tenth measured contact gave no result. The other properties, the metallic compounds and the layered conductors but graphite weren't compared. These figures are from single relaxations, with no second start close to the contact.", "properties": {"hole barrier": {"bar": "missed, with an error in a change of 1.14 eV if Ru counts at its source's own value, against a bar of 0.40 and 1.44 for predicting no change, though the least resolved change rests on the 0.40 eV that its upper band gives", "least_change_taken_as_resolved": "0.4 eV"}}}, "known_limit": "A grown sheet's large moiré, with its tightly and loosely bound regions, isn't represented. Free h-BN's calculated conduction edge lies at Γ and near the vacuum level, so it is probably a diffuse state outside the sheet, which a contact would move. It was shifted rigidly all the same. The barrier to the sheet's own band at K is about 0.5 eV higher.", "limits": "This is an ideal, clean and static contact to an undoped sheet, unlike a metal that is evaporated straight onto one. The free sheet's edges are moved rigidly, which leaves out the contact's screening of the gap and the mixing of their states. Barriers read from transistors can be far lower. Only pure Fe, Co and Ni have spin, and no charge density wave is looked for, though a contact's free top layer can relax into one. The sheet can shift one thin slab's work function by up to about 0.3 eV.", "definitions": "The electron barrier is the sheet's conduction edge less the Fermi level, and the hole barrier the Fermi level less its valence edge. The spacing is between the two facing planes of atoms. The work of separation parts the two without letting either relax.", "free_sheet": {"structure": "honeycomb", "lattice_A": [2.499, 2.499], "ionisation_energy_eV": 6.576, "electron_affinity_eV": 0.955}, "values": {"electron_barrier_eV": 3.762, "hole_barrier_eV": 1.859, "work_function_of_slab_underside_eV": 5.279, "vacuum_level_change_on_adding_sheet_eV": -0.493, "rigid_work_of_separation_J_per_m2": 0.31, "spacing_between_outer_planes_A": 3.404}, "cells": [{"contact_thickness": "9 planes", "contact_strains": [-0.0009, -0.0009], "area_A2": 48.69, "weight": 0.5, "values": {"electron_barrier_eV": 3.836, "hole_barrier_eV": 1.784, "work_function_of_slab_underside_eV": 5.349, "vacuum_level_change_on_adding_sheet_eV": -0.489, "rigid_work_of_separation_J_per_m2": 0.306, "spacing_between_outer_planes_A": 3.41}, "largest_force_eV_per_A": 0.022, "structure_from_learned_potential": {"cell_A": [[7.498, 0.0, 0.0], [-3.749, 6.494, 0.0], [0.0, 0.0, 25.023]], "symbols": ["B", "N", "B", "N", "B", "N", "B", "N", "B", "N", "B", "N", "B", "N", "B", "N", "B", "N", "Si", "Si", "Si", "Si", "Co", "Co", "Co", "Co", "Si", "Si", "Si", "Si", "Si", "Si", "Si", "Si", "Co", "Co", "Co", "Co", "Si", "Si", "Si", "Si", "Si", "Si", "Si", "Si", "Co", "Co", "Co", "Co", "Si", "Si", "Si", "Si"], "positions_A": [[3.708, 2.565, 17.989], [3.708, 4.009, 17.986], [2.459, 4.73, 17.993], [2.458, 6.172, 18.009], [1.21, 6.894, 18.002], [1.21, 8.337, 18.003], [6.208, 2.563, 18.01], [6.208, 4.008, 18.001], [4.957, 4.73, 17.992], [4.958, 6.172, 18.005], [3.708, 6.894, 18.023], [3.708, 8.338, 18.022], [8.706, 2.563, 18.008], [8.707, 4.008, 18.001], [7.458, 4.728, 17.998], [7.458, 6.172, 17.996], [6.207, 6.895, 17.999], [6.207, 8.337, 18.001], [3.749, -0.001, 14.414], [1.875, 3.242, 14.411], [0.0, -0.004, 14.414], [-1.875, 3.242, 14.411], [0.0, 2.158, 13.812], [-1.875, 5.406, 13.812], [3.749, 2.159, 13.812], [1.875, 5.406, 13.813], [1.875, 1.078, 13.016], [0.001, 4.326, 13.017], [5.625, 1.078, 13.016], [3.75, 4.327, 13.017], [1.875, 5.411, 11.51], [3.749, 2.165, 11.51], [-1.875, 5.411, 11.51], [0.0, 2.165, 11.51], [1.875, 1.082, 10.722], [0.0, 4.329, 10.722], [5.624, 1.082, 10.722], [3.749, 4.329, 10.722], [3.749, 0.0, 9.93], [1.875, 3.247, 9.93], [0.0, 0.0, 9.93], [-1.875, 3.247, 9.93], [3.749, 4.329, 8.41], [5.624, 1.082, 8.41], [0.0, 4.329, 8.41], [1.875, 1.082, 8.41], [3.749, 0.0, 7.622], [1.875, 3.247, 7.622], [0.0, 0.0, 7.622], [-1.875, 3.247, 7.622], [1.875, 5.411, 7.0], [3.749, 2.165, 7.0], [-1.875, 5.411, 7.0], [0.0, 2.165, 7.0]]}, "structure_after_dft": {"cell_A": [[7.498, 0.0, 0.0], [-3.749, 6.494, 0.0], [0.0, 0.0, 25.023]], "symbols": ["B", "N", "B", "N", "B", "N", "B", "N", "B", "N", "B", "N", "B", "N", "B", "N", "B", "N", "Si", "Si", "Si", "Si", "Co", "Co", "Co", "Co", "Si", "Si", "Si", "Si", "Si", "Si", "Si", "Si", "Co", "Co", "Co", "Co", "Si", "Si", "Si", "Si", "Si", "Si", "Si", "Si", "Co", "Co", "Co", "Co", "Si", "Si", "Si", "Si"], "positions_A": [[3.708, 2.563, 17.893], [3.708, 4.007, 17.892], [2.459, 4.728, 17.898], [2.458, 6.171, 17.921], [1.21, 6.893, 17.906], [1.209, 8.335, 17.91], [6.208, 2.562, 17.917], [6.208, 4.006, 17.904], [4.957, 4.728, 17.898], [4.958, 6.171, 17.919], [3.708, 6.893, 17.929], [3.708, 8.336, 17.943], [8.706, 2.562, 17.915], [8.707, 4.006, 17.902], [7.457, 4.727, 17.896], [7.457, 6.171, 17.894], [6.206, 6.893, 17.904], [6.207, 8.335, 17.907], [3.751, 0.0, 14.499], [1.876, 3.252, 14.5], [0.002, 0.001, 14.494], [-1.872, 3.252, 14.499], [0.002, 2.168, 13.851], [-1.873, 5.415, 13.843], [3.751, 2.167, 13.848], [1.877, 5.415, 13.844], [1.876, 1.086, 13.066], [0.002, 4.331, 13.067], [5.626, 1.086, 13.066], [3.751, 4.33, 13.066], [1.875, 5.411, 11.55], [3.749, 2.165, 11.55], [-1.875, 5.411, 11.55], [0.0, 2.165, 11.55], [1.875, 1.082, 10.764], [0.0, 4.329, 10.764], [5.624, 1.082, 10.764], [3.749, 4.329, 10.764], [3.749, 0.0, 9.978], [1.875, 3.247, 9.978], [0.0, 0.0, 9.978], [-1.875, 3.247, 9.978], [3.749, 4.329, 8.463], [5.624, 1.082, 8.463], [0.0, 4.329, 8.463], [1.875, 1.082, 8.463], [3.749, 0.0, 7.682], [1.875, 3.247, 7.682], [0.0, 0.0, 7.682], [-1.875, 3.247, 7.682], [1.875, 5.411, 7.026], [3.749, 2.165, 7.026], [-1.875, 5.411, 7.026], [0.0, 2.165, 7.026]]}}, {"contact_thickness": "12 planes", "contact_strains": [-0.0009, -0.0009], "area_A2": 48.69, "weight": 0.5, "values": {"electron_barrier_eV": 3.687, "hole_barrier_eV": 1.934, "work_function_of_slab_underside_eV": 5.21, "vacuum_level_change_on_adding_sheet_eV": -0.498, "rigid_work_of_separation_J_per_m2": 0.313, "spacing_between_outer_planes_A": 3.398}, "largest_force_eV_per_A": 0.015, "structure_from_learned_potential": {"cell_A": [[7.498, 0.0, 0.0], [-3.749, 6.494, 0.0], [0.0, 0.0, 28.098]], "symbols": ["B", "N", "B", "N", "B", "N", "B", "N", "B", "N", "B", "N", "B", "N", "B", "N", "B", "N", "Si", "Si", "Si", "Si", "Co", "Co", "Co", "Co", "Si", "Si", "Si", "Si", "Si", "Si", "Si", "Si", "Co", "Co", "Co", "Co", "Si", "Si", "Si", "Si", "Si", "Si", "Si", "Si", "Co", "Co", "Co", "Co", "Si", "Si", "Si", "Si", "Si", "Si", "Si", "Si", "Co", "Co", "Co", "Co", "Si", "Si", "Si", "Si"], "positions_A": [[3.711, 2.568, 21.065], [3.711, 4.012, 21.06], [2.462, 4.733, 21.068], [2.461, 6.176, 21.085], [1.213, 6.898, 21.078], [1.212, 8.34, 21.079], [6.211, 2.566, 21.085], [6.211, 4.011, 21.077], [4.96, 4.733, 21.067], [4.961, 6.176, 21.081], [3.711, 6.898, 21.098], [3.711, 8.341, 21.095], [8.709, 2.567, 21.083], [8.71, 4.011, 21.077], [7.46, 4.732, 21.074], [7.46, 6.176, 21.07], [6.21, 6.898, 21.075], [6.21, 8.34, 21.077], [3.748, -0.001, 17.482], [1.874, 3.243, 17.478], [-0.0, -0.003, 17.482], [-1.876, 3.243, 17.479], [-0.001, 2.159, 16.881], [-1.876, 5.406, 16.881], [3.748, 2.16, 16.88], [1.874, 5.406, 16.882], [1.873, 1.078, 16.087], [-0.0, 4.327, 16.088], [5.625, 1.078, 16.087], [3.749, 4.328, 16.087], [1.875, 5.411, 14.58], [3.749, 2.165, 14.58], [-1.875, 5.411, 14.58], [0.0, 2.165, 14.58], [1.875, 1.082, 13.798], [0.0, 4.329, 13.798], [5.624, 1.082, 13.798], [3.749, 4.329, 13.798], [3.749, 0.0, 13.019], [1.875, 3.247, 13.019], [0.0, 0.0, 13.019], [-1.875, 3.247, 13.019], [3.749, 4.329, 11.494], [5.624, 1.082, 11.494], [0.0, 4.329, 11.494], [1.875, 1.082, 11.494], [3.749, 0.0, 10.714], [1.875, 3.247, 10.714], [0.0, 0.0, 10.714], [-1.875, 3.247, 10.714], [1.875, 5.411, 9.929], [3.749, 2.165, 9.929], [-1.875, 5.411, 9.929], [0.0, 2.165, 9.929], [-1.875, 3.247, 8.409], [0.0, 0.0, 8.409], [1.875, 3.247, 8.409], [3.749, 0.0, 8.409], [1.875, 5.411, 7.621], [3.749, 2.165, 7.621], [-1.875, 5.411, 7.621], [0.0, 2.165, 7.621], [3.749, 4.329, 7.0], [5.624, 1.082, 7.0], [0.0, 4.329, 7.0], [1.875, 1.082, 7.0]]}, "structure_after_dft": {"cell_A": [[7.498, 0.0, 0.0], [-3.749, 6.494, 0.0], [0.0, 0.0, 28.098]], "symbols": ["B", "N", "B", "N", "B", "N", "B", "N", "B", "N", "B", "N", "B", "N", "B", "N", "B", "N", "Si", "Si", "Si", "Si", "Co", "Co", "Co", "Co", "Si", "Si", "Si", "Si", "Si", "Si", "Si", "Si", "Co", "Co", "Co", "Co", "Si", "Si", "Si", "Si", "Si", "Si", "Si", "Si", "Co", "Co", "Co", "Co", "Si", "Si", "Si", "Si", "Si", "Si", "Si", "Si", "Co", "Co", "Co", "Co", "Si", "Si", "Si", "Si"], "positions_A": [[3.715, 2.572, 20.894], [3.715, 4.016, 20.893], [2.466, 4.738, 20.9], [2.465, 6.18, 20.924], [1.217, 6.902, 20.907], [1.216, 8.344, 20.912], [6.215, 2.571, 20.92], [6.214, 4.015, 20.906], [4.964, 4.737, 20.9], [4.964, 6.18, 20.922], [3.715, 6.902, 20.933], [3.715, 8.344, 20.948], [8.713, 2.571, 20.918], [8.714, 4.015, 20.905], [7.464, 4.736, 20.898], [7.464, 6.18, 20.894], [6.213, 6.902, 20.906], [6.214, 8.344, 20.91], [3.749, -0.002, 17.515], [1.875, 3.249, 17.514], [0.0, -0.001, 17.51], [-1.874, 3.25, 17.513], [0.0, 2.165, 16.879], [-1.875, 5.412, 16.873], [3.749, 2.165, 16.877], [1.875, 5.412, 16.874], [1.875, 1.084, 16.131], [0.0, 4.329, 16.131], [5.624, 1.083, 16.13], [3.749, 4.329, 16.13], [1.875, 5.411, 14.585], [3.749, 2.165, 14.585], [-1.875, 5.411, 14.585], [0.0, 2.165, 14.585], [1.875, 1.082, 13.83], [0.0, 4.329, 13.83], [5.624, 1.082, 13.83], [3.749, 4.329, 13.83], [3.749, 0.0, 13.112], [1.875, 3.247, 13.112], [0.0, 0.0, 13.112], [-1.875, 3.247, 13.112], [3.749, 4.329, 11.52], [5.624, 1.082, 11.52], [0.0, 4.329, 11.52], [1.875, 1.082, 11.52], [3.749, 0.0, 10.803], [1.875, 3.247, 10.803], [0.0, 0.0, 10.803], [-1.875, 3.247, 10.803], [1.875, 5.411, 10.047], [3.749, 2.165, 10.047], [-1.875, 5.411, 10.047], [0.0, 2.165, 10.047], [-1.875, 3.247, 8.503], [0.0, 0.0, 8.503], [1.875, 3.247, 8.503], [3.749, 0.0, 8.503], [1.875, 5.411, 7.758], [3.749, 2.165, 7.758], [-1.875, 5.411, 7.758], [0.0, 2.165, 7.758], [3.749, 4.329, 7.119], [5.624, 1.082, 7.119], [0.0, 4.329, 7.119], [1.875, 1.082, 7.119]]}}], "notes_on_the_results": {"notes": ["in the first cell, a second start, pressed to 2.2 Å from the contact, found no lower minimum close to it", "in the second cell, a second start, pressed to 2.2 Å from the contact, found no lower minimum close to it"]}, "run_times": ["starting structure from the learned potential PET-MAD, 2 runs (54 to 66 atoms): 37 to 38 s each on 16 vCPUs (AMD EPYC).", "r²SCAN+rVV10 relaxation in our DFT code, 4 runs (54 to 66 atoms): 153 to 843 s each on 16 vCPUs (AMD EPYC, Intel Xeon).", "r²SCAN+rVV10 single point in our DFT code, 2 runs (54 to 66 atoms): 66 to 124 s each on 16 vCPUs (AMD EPYC).", "r²SCAN+rVV10 single points on the whole and its two parts in our DFT code, 2 runs (54 to 66 atoms): 47 to 129 s each on 16 vCPUs (AMD EPYC, Intel Xeon)."]}